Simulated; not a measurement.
{"formula": "LaNiGa", "space_group": "C2/m", "property": "electric field gradients and quadrupole couplings", "method": {"name": "r²SCAN", "program": "our DFT code", "known_error": "In our tests on 74 crystals, 83 quadrupole couplings of various elements lay typically 10% from the measured ones, and within 25% four times in five, though small ones can be far off."}, "notes": ["The gradients are for atoms at rest. Vzz is the tensor's principal value of largest size. A coupling is the size of eQVzz/h, for the isotope's tabulated quadrupole moment Q (Stone, IAEA, INDC(NDS)-0833, 2021).", "The gradient at Ni is less sure than the known error says. In our repeats of gradients over 0.3 × 10²¹ V/m² that passed our other checks, our DFT code's and VASP's sizes differed by over a quarter at 17 of 48 sites of Ni and 12 of 44 of Ir, against 4% of all others."], "caution": "Some of these results are doubtful; see the notes after them.", "structure": {"cell": {"a": 11.387, "b": 4.266, "c": 5.17, "beta": 100.41}, "sites": [["La", "4i", 0.1172, 0, 0.3179], ["Ni", "4i", 0.2048, 0, 0.8729], ["Ga", "4i", 0.3998, 0, 0.1767]], "relaxed_in": "r²SCAN", "starting_structure": "a calculated one from the Alexandria database"}, "values": {"sites": {"La": {"Vzz_1e21_V_per_m2": -4.48, "asymmetry": 0.61, "isotope": "139La", "quadrupole_coupling_size_MHz": 22.3, "highest_NQR_line_MHz": 4.6}, "Ni": {"Vzz_1e21_V_per_m2": 9.28, "asymmetry": 0.3, "isotope": "61Ni", "quadrupole_coupling_size_MHz": 36.4, "highest_NQR_line_MHz": 18.5}, "Ga": {"Vzz_1e21_V_per_m2": -6.81, "asymmetry": 0.96, "Vzz_axis": "along b", "isotope": "69Ga", "quadrupole_coupling_size_MHz": 28.2, "highest_NQR_line_MHz": 16.1}}}, "ground_state": {"method": "r²SCAN", "program": "our DFT code", "energy_above_hull_meV_per_atom": 9, "magnetic_order": "none"}, "notes_on_the_results": {"notes": ["By Löwdin's projections, Ga's p orbital along the axis of Vzz holds 0.88 electrons, and the two across it 0.77 each on average. These counts move charge from anions to cations, so they compare only between sites with like neighbours, and to about 0.03 electron. In our tests an imbalance of under 0.2 electron followed the gradient poorly.", "At La and Ni, a coarser mesh of k-points may change the gradient by up to a quarter, or by 0.04 × 10²¹ V/m² where it is small.", "Where the asymmetry is near 1, Vzz's sign and axis say little.", "The remaining notes are on the crystal's structure and ground state.", "The crystal lies 9 meV per atom above another structure of this formula, one from the Materials Project in space group P2_1/c."]}, "run_times": {"this_property": ["Our DFT code, r²SCAN single point with electric field gradients, 2 runs (6 atoms): 22 s (1,536 k-points) and 43 s (3,840 k-points) on 16 vCPUs (AMD EPYC).", "Our DFT code, r²SCAN single point (6 atoms, 768 k-points): 48 s on 4 vCPUs (AMD EPYC).", "Together these used 21 vCPU-minutes."]}}